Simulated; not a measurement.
{"material": "amorphous Zn₀.₉Sr₀.₁O₁ on GaN", "family": "amorphous insulators on GaN and silicon carbide", "design": {"channel": "GaN", "host": "Zn", "guest": "Sr", "share": 0.1, "nitrogen": 0}, "what": "band alignment of amorphous Zn₀.₉Sr₀.₁O₁ on GaN(0001)", "method": "The line-up is the mean of 10 stacks in r²SCAN, and the insulator's edges are the median of 6 vibrating cells in dielectric-dependent PBE0. All were quenched with the learned potential PET-MAD. The channel's edges are HSE06's, with spin–orbit coupling. The code is our DFT code, but for the channel's lattice and spin–orbit shift and the permittivity, which are VASP's. The interfaces are abrupt, with no interlayer. A stack has a gap if r²SCAN gives it over 0.3 eV at its one k-point. The others are averaged in, and the barriers are unsound if they are the majority. The optical permittivity is from r²SCAN in VASP.", "check_against_measurements": {"summary": "Barriers for holes were compared with 18 photoemission values from three groups, mostly of simple oxides on GaN. A change of insulator within one group's values was 0.63 eV off, against 1.03 eV for predicting no change, but among the metal oxides alone it was hardly better than predicting no change. Barriers for electrons failed the same check (1.6 eV off, no better than no change), and oxynitrides, the interface's own dipole and the other properties are unchecked.", "properties": {"barrier for holes": {"bar": "missed, with an error in a change of 0.63 eV, where 0.5 was allowed and predicting no change gives 1.03", "least_change_taken_as_resolved": "0.65 eV"}}, "failed": {"barrier for electrons": "an error in a change of 1.63 eV, against a bar of 0.50 and 1.60 for predicting no change"}}, "known_limit": "Against 12 measured cases on GaN and SiC, ten of this method's conduction edges were within about 0.8 eV, as often high as low. MgO's was about 3 eV too low, and that of an oxide of Al and Ti 1.5 eV too high. So a change in the barrier for electrons between insulators was no better than predicting none.", "caveats": ["By our own rule, a cell is partly crystallised if its cations' strongest Bragg peak is over half a perfect crystal's. Glassy ones have 0.15 to 0.4 of it, and some lie between.", "The hybrid's gaps of these glasses can miss those of real films by about 2 eV either way. Silica's is 9.9 eV against a measured 8.9 (Afanas'ev and Stesmans, 2000), and MgO's barriers on GaN are 2.3 eV for holes and 0.1 for electrons, against a measured 1.2 and 2.8 (Supardan and colleagues, 2019)."], "against_photoemission": "This very pair wasn't compared. In the check's ZnO on GaN, the barrier for holes is 0.71 eV below one group's measured value. This design may miss by another amount.", "percent_of_stacks_with_a_gap": 100.0, "channel_gap_ev": 3.154, "values": {"electron_barrier_ev": -0.329, "hole_barrier_ev": 0.393, "insulator_gap_ev": 3.218, "density_g_cm3": 5.113, "optical_permittivity": 4.025}, "standard_errors_of_sampling": {"electron_barrier_ev": 0.082, "hole_barrier_ev": 0.088, "insulator_gap_ev": 0.053, "density_g_cm3": 0.024, "optical_permittivity": 0.015}, "partly_crystallised_but_counted_with_the_rest": {"stacks": "0 of 10", "cells_of_the_glass": "0 of 6"}, "definitions": "The barrier for holes is the channel's valence edge less the insulator's, and that for electrons is the insulator's conduction edge less the channel's. By our own rule, the glass's valence edge passes over one filled level for every 20 anions, which in oxides usually puts it 0.2 to 0.7 eV under the highest, and with nitrogen can put it further. Its conduction edge passes over up to as many empty levels that are spread over fewer than ten atoms.", "run_times": ["r²SCAN and HSE06 on the channel's crystal in our DFT code (4 atoms): 11 s on 16 vCPUs (Intel Xeon).", "melt, quench and vibrations of the glass with PET-MAD, 6 runs (136 atoms): 1,407 to 2,092 s each on 4 vCPUs (AMD EPYC, Intel Xeon).", "r²SCAN relaxation of the glass in our DFT code, 6 runs (136 atoms): 354 to 804 s each on 16 vCPUs (Intel Xeon).", "levels of the glass in our DFT code, once with HSE06 and twice with dielectric-dependent PBE0, 6 runs (136 atoms): 603 to 1,411 s each on 16 vCPUs (Intel Xeon).", "melt and quench of the insulator on the channel with PET-MAD, 10 runs (319 atoms): 986 to 1,556 s each on 16 vCPUs (AMD EPYC, Intel Xeon).", "r²SCAN relaxation of the stack in our DFT code, 10 runs (409 atoms): 447 to 1,388 s each on 16 vCPUs (Intel Xeon)."]}